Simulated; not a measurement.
{"formula": "LaPd3", "space_group": "Pm-3m", "property": "relaxed structure and ground state", "method": {"name": "r²SCAN+D4", "program": "dft", "in_general": "The crystal is relaxed with density functional theory in a plane-wave PAW code, using r²SCAN+D4, with spin. That is r²SCAN, a meta-GGA functional, with the D4 correction for dispersion forces. DFT starts from a learned potential's guess (PET-MAD or PET-OMat) where that lies near the starting structure, and from the starting structure too where the guess goes far. A few collinear magnetic orders are tried wherever a moment survives, and the relaxation keeps the starting symmetry unless such an order lowers it. All this is at 0 K, for perfectly ordered crystals, without zero-point energy, spin–orbit coupling or a Hubbard U. D4 adds an attraction between pairs of atoms, whose strength goes by their elements, their numbers of neighbours and their estimated charges, and a term for triples. For many elements the pairs' strength can change abruptly with the number of neighbours, which put steps of up to 40 meV per atom in the energies of their measured crystals as we scaled the cells. Such steps turned up with Be, Na, Mg, K, Ca, Cr, Mn, Fe, Co, Ni, Rb, Sr, Tc, Ru, Pd, In, Sn, Cs, Ba, Eu, Re, Os, Tl and Pb, though seldom with some of them. Smaller ones, of up to about 7 meV per atom, also turned up with some of the other elements, most often Mo and W."}, "notes": ["The dispersion term of r²SCAN+D4 can change abruptly with an atom's number of neighbours. As we scaled measured crystals' cells, this put steps of up to 23 meV per atom in the energies of some with Pd. We didn't check this crystal or its elements' references for such a step. One could make its cell and energy wrong."], "structure": {"cell": {"a": 4.188}, "sites": [["La", "1a", 0, 0, 0], ["Pd", "3c", 0, 0.5, 0.5]], "relaxed_in": "r²SCAN+D4", "starting_structure": "a measured one from the Crystallography Open Database", "before_relaxation": {"space_group": "Pm-3m", "cell": {"a": 4.228}, "sites": [["La", "1a", 0, 0, 0], ["Pd", "3c", 0, 0.5, 0.5]]}}, "values": {"volume_Å3_per_atom": 18.37, "density_g_per_cm3": 10.36, "formation_energy_eV_per_atom": -0.819, "band_gap_eV": 0.0, "magnetic_order": "none"}, "measured": ["Measured at an unlisted temperature: a = 4.228 Å (Croft and Levine, Journal of Applied Physics 53, 2122, 1982; COD 1523422). The relaxed volume is 2.8% smaller."], "notes_on_the_results": {"notes": ["Relaxed LaPd₃: space group Pm-3m, 4 atoms in the primitive cell, 18.37 Å³ per atom, 10.36 g/cm³", "Neighbours: La has 12 Pd at 2.96 Å [cuboctahedron]. Pd has 4 La at 2.96 Å and 8 Pd at 2.96 Å [cuboctahedron].", "Formation energy: −0.819 eV per atom, from double hcp La (space group P6_3/mmc) and fcc Pd (space group Fm-3m, ferromagnetic in r²SCAN+D4, unlike the real metal; the moments lower it by about 10 meV per atom).", "Magnetism: no moments. No lower state came from starting with parallel spins.", "Band gap (r²SCAN+D4): none, so it is a metal. The density of states at the Fermi level, averaged over about 0.1 eV, is 0.23 per eV per atom."]}, "run_times": {"this_calculation": ["r²SCAN+D4 single point, 4 runs (4 atoms): from 4 s (500 k-points, light settings) to 5 s (500 k-points, spin-polarised, light settings) on 4 vCPUs (AMD EPYC), summing to 18 s.", "r²SCAN+D4 relaxation, 2 runs (4 atoms, 4 steps): 5 s (500 k-points) and 10 s (2,916 k-points) on 4 vCPUs (AMD EPYC).", "r²SCAN+D4 single point with band energies (4 atoms, 686 k-points, bands at 118 k-points): 6 s on 4 vCPUs (AMD EPYC).", "Together these used 2.6 vCPU-minutes."]}}